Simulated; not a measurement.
{"formula": "Mn2(SO4)3", "space_group": "R-3", "property": "band gap", "method": {"name": "HSE06, without phonons or spin–orbit coupling", "program": "dft", "known_error": "In our tests on 44 magnetic insulators of 3d metals, HSE06 missed the measured gap, mostly an edge of absorption, by 0.7 eV on average, and was usually too wide."}, "notes": ["HSE06's band edges were sought on its k-mesh, at points where the ground state's bands lie at or near their edges, and where its own levels pointed to a narrower gap. So a place that symmetry doesn't fix is usually taken from those bands, and is only rough.", "Coordinates of k are in the reciprocal axes of the conventional cell.", "The remaining notes are on the crystal's structure and ground state.", "r²SCAN+U can choose the wrong magnetic order, or give one to a crystal that really has none."], "caution": "The crystal's structure or ground state is in some doubt; see the notes after the results.", "structure": {"cell": {"a": 8.08, "c": 23.14}, "sites": [["Mn", "6c", 0, 0, 0.1441], ["Mn", "6c", 0, 0, 0.3409], ["S", "18f", 0.0157, 0.303, 0.2535], ["O", "18f", 0.0481, 0.2323, 0.1995], ["O", "18f", 0.052, 0.8255, 0.0853], ["O", "18f", 0.0848, 0.8605, 0.7036], ["O", "18f", 0.0971, 0.8745, 0.3899]], "relaxed_in": "r²SCAN+U (U = 1.7 eV on Mn)", "starting_structure": "a calculated one from the Alexandria database"}, "values": {"band_gap_eV": 1.68, "gap_type": "indirect, but nearly direct", "valence_top_at": "near k = (0.25, 0.25, 0.6)", "conduction_bottom_at": "zone-boundary point k = (0, 0.5, 1)", "least_direct_gap_eV": 1.69, "least_direct_gap_at": "zone-boundary point k = (0, 0.5, 1)", "sizes_of_the_largest_moments_within_atomic_spheres_μB": {"Mn": 4.27}}, "ground_state": {"method": "r²SCAN+U", "program": "dft", "energy_above_hull_meV_per_atom": 14, "band_gap_eV": 0.9, "magnetic_order": "antiferromagnetic"}, "notes_on_the_results": {"notes": ["At their nearest, the two edges' k-points lie 0.25 Å⁻¹ apart.", "The remaining notes are on the crystal's structure and ground state.", "The crystal lies 14 meV per atom above another structure of this formula, one from the Materials Project in space group P2_1/c."]}, "run_times": {"this_property": ["HSE06 single point with band energies (34 atoms, 16 k-points, bands at 4 k-points, spin-polarised): 1.9 min on 16 vCPUs (AMD EPYC)."]}}